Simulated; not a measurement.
{"material": "amorphous Ta₅₃Ti₄₇ oxide", "family": "amorphous high-κ oxides", "design": {"base": "Ta", "second": "Ti", "second_percent": 47, "third": null, "third_percent": 0, "fourth": null, "fourth_percent": 0, "nitrogen": 0}, "nominal_atomic_percent": {"O": 69.37, "Ta": 16.23, "Ti": 14.4}, "method": "The learned potential PET-MAD-S 1.6 cooled 6 melts of about 98 atoms (starting temperature 3600 to 4100 K) at 80 to 91 K/ps, with its pressure corrected to DFT's, to 45% of their starting temperature, and then to 300 K in a few ps. r²SCAN+rVV10 then relaxed each glass's atoms and volume at 0 K. Springs kept the hot anions from pairing. So fast a quench leaves more disorder than a real glass has, and the composition may really crystallise or unmix. VASP then calculated the cells in r²SCAN+rVV10 at one k-point, without spin. A cell counts as relaxed if no force is over 0.15 eV/Å. A learned potential proposes how the ions follow a strain or a field, and directions in which it slides are pinned. That can leave one cell's modulus a fifth too high. The moduli are Voigt's averages, an upper bound. Neighbours are counted within 1.32 times the cation's usual distance to its three nearest anions, and their means are over the cations. The mean bond length averages each kind of bond's median. The formation energy is from the elements' crystals and molecules, whose runs had their own cutoff and k-meshes, with no correction. The electrons' responses are plain r²SCAN's. The spectrum is of independent electrons on a finer mesh, with the empty bands raised by HSE06's shift. Tauc's line is fitted where α is 30,000 to 200,000 per cm, and no gap is given where it ends well below the cells' lowest transitions. The index is at 633 nm, from ε∞ in a finite field, with that spectrum's dispersion.", "check_against_measurements": {"summary": "Against measurements on dense films and bulk glasses of oxides and oxynitrides, this method's mean error, and its root-mean-square error in a change, were: density 1% low and 5% (45 cases); Young's modulus 18% low and 21% (29 cases); index 1% high and 3% (34 cases); dielectric constant κ 3% low and 37% (76 cases); Tauc gap 13% low and 23% (31 cases, and 1 with no value). Over amorphous materials of all sorts, they were 1% high and 2% for 50 bond lengths, and 1% high and 13% for 53 coordination numbers. No formation energy or thermal conductivity was compared.", "properties": {"density": {"bar": "met", "least_change_taken_as_resolved": "12%"}, "Young's modulus": {"bar": "missed, with an error in a change of 21% (23% among films), against a bar of 11% and 64% for predicting no change", "least_change_taken_as_resolved": "26%"}, "refractive index": {"bar": "missed, with an error in a change of 4.1% among films, against a bar of 3.5% and 19% for predicting no change", "least_change_taken_as_resolved": "7%"}, "dielectric constant κ": {"bar": "missed, with an error in a change of 37% (45% among films), against a bar of 15% and 90% for predicting no change", "least_change_taken_as_resolved": "57%"}, "Tauc gap": {"bar": "missed, with an error in a change of 23%, against a bar of 9% and 39% for predicting no change", "least_change_taken_as_resolved": "26%"}, "mean bond length": {"bar": "missed, with an error in a change of 2.7% among films, against a bar of 2% and 22% for predicting no change", "least_change_taken_as_resolved": "4%"}, "mean coordination number": {"bar": "missed, with an error in a change of 13% (15% among films), against a bar of 10% and 69% for predicting no change", "least_change_taken_as_resolved": "17%"}}}, "density_g_per_cm3": {"mean": 6.086, "standard_error": 0.073, "cells": 6}, "youngs_modulus_gpa": {"mean": 95.995, "standard_error": 3.791, "cells": 6}, "refractive_index": {"mean": 2.223, "standard_error": 0.016, "cells": 4}, "static_dielectric_constant": {"mean": 22.827, "standard_error": 0.884, "cells": 4}, "tauc_gap_ev": {"mean": 4.266, "standard_error": 0.061, "cells": 4}, "mean_coordination": {"mean": 5.58, "standard_error": 0.04, "cells": 6}, "mean_bond_length_angstrom": {"mean": 1.942, "standard_error": 0.005, "cells": 6}, "formation_energy_ev_per_atom": {"mean": -3.132, "standard_error": 0.003, "cells": 6}, "reuss_lower_bound_on_youngs_modulus_gpa": 82.319, "neighbours": {"O": {"Ta": {"number": 1.359, "median_distance_angstrom": 1.965}, "Ti": {"number": 1.105, "median_distance_angstrom": 1.914}}, "Ta": {"O": {"number": 5.802, "median_distance_angstrom": 1.965}}, "Ti": {"O": {"number": 5.329, "median_distance_angstrom": 1.914}}}, "spectrum": {"note": "Near and below the gap it includes the defect states that so fast a quench leaves.", "photon_energy_ev": [3.3, 3.8, 4.3, 4.8, 5.3, 5.8, 6.3, 6.8, 7.3], "epsilon_2": [0.0, 0.0, 0.054, 1.112, 3.409, 5.18, 5.849, 5.848, 5.617]}, "notes_on_the_results": {"remarks": ["HSE06's highest filled and lowest empty levels at Γ, which may be a defect's, lie 4.46, 4.59, 4.10, 4.29 eV apart in the cells. It puts the six levels on each side of the gap 1.18 eV further apart, on average, than r²SCAN does.", "Tauc's line is fitted to the cells' mean r²SCAN spectrum of independent electrons, raised by that much, where α is 30,000 to 200,000 cm⁻¹. α first reaches 10,000 cm⁻¹ at 4.45 eV and 100,000 cm⁻¹ at 4.85 eV.", "The cells' own indices are 2.260, 2.180, 2.223, 2.230, and those cells' mean density is 6.127 g/cm³."]}, "run_times": ["melt and quench on the learned potential PET-MAD-S 1.6 (with VASP's single points, to correct its pressure), 6 runs (98 to 101 atoms): 5,192 to 10,339 s each on 4 vCPUs (AMD EPYC).", "r²SCAN+rVV10 relaxation in VASP, 6 runs (98 to 101 atoms): 1,023 to 1,956 s each on 16 vCPUs (AMD EPYC).", "r²SCAN response to a field in VASP, 4 runs (98 to 101 atoms): 1,906 to 3,071 s each on 16 vCPUs (AMD EPYC).", "r²SCAN+rVV10 force constants in VASP, 4 runs (98 to 101 atoms): 515 to 1,250 s each on 16 vCPUs (AMD EPYC).", "r²SCAN+rVV10 elastic constants in VASP, 6 runs (98 to 101 atoms): 950 to 1,546 s each on 16 vCPUs (AMD EPYC).", "HSE06 levels in VASP, 4 runs (98 to 101 atoms): 193 to 341 s each on 16 vCPUs (AMD EPYC, Intel Xeon).", "r²SCAN optical spectrum in VASP, 4 runs (98 to 101 atoms): 509 to 967 s each on 16 vCPUs (AMD EPYC, Intel Xeon).", "r²SCAN response to a field in VASP (again, by damped steps, as the Born charges had missed their sum rule) (98 atoms): 3,509 s on 16 vCPUs (AMD EPYC)."]}